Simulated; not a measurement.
{"formula": "CaFeSi2O6", "space_group": "C2/c", "property": "relaxed structure and ground state", "method": {"name": "r²SCAN+D4", "program": "dft", "in_general": "The crystal is relaxed with density functional theory in a plane-wave PAW code, using r²SCAN+D4, with spin. That is r²SCAN, a meta-GGA functional, with the D4 correction for dispersion forces. DFT starts from a learned potential's guess (PET-MAD or PET-OMat) where that lies near the starting structure, and from the starting structure too where the guess goes far. A few collinear magnetic orders are tried wherever a moment survives, and the relaxation keeps the starting symmetry unless such an order lowers it. All this is at 0 K, for perfectly ordered crystals, without zero-point energy, spin–orbit coupling or a Hubbard U. D4 adds an attraction between pairs of atoms, whose strength goes by their elements, their numbers of neighbours and their estimated charges, and a term for triples. For many elements the pairs' strength can change abruptly with the number of neighbours, which put steps of up to 40 meV per atom in the energies of their measured crystals as we scaled the cells. Such steps turned up with Be, Na, Mg, K, Ca, Cr, Mn, Fe, Co, Ni, Rb, Sr, Tc, Ru, Pd, In, Sn, Cs, Ba, Eu, Re, Os, Tl and Pb, though seldom with some of them. Smaller ones, of up to about 7 meV per atom, also turned up with some of the other elements, most often Mo and W."}, "notes": ["The dispersion term of r²SCAN+D4 can change abruptly with an atom's number of neighbours. As we scaled measured crystals' cells, this put steps of up to 25 meV per atom in the energies of some with Ca, and of up to 39 meV per atom in the energies of some with Fe. We didn't check this crystal or its elements' references for such a step. One could make its cell and energy wrong."], "values": {"volume_Å3_per_atom": 11.13, "density_g_per_cm3": 3.7, "formation_energy_eV_per_atom": -2.839, "band_gap_eV": 1.1, "least_direct_gap_eV": 1.1, "magnetic_order": "antiferromagnetic", "net_spin_moment_μB_per_formula_unit": 0.0, "largest_atomic_spin_moment_μB": 3.43}, "structure": {"cell": {"a": 9.825, "b": 8.956, "c": 5.219, "beta": 104.28}, "sites": [["Ca", "4e", 0, 0.1992, 0.25], ["Fe", "4e", 0, 0.5892, 0.25], ["Si", "8f", 0.2115, 0.0936, 0.7676], ["O", "8f", 0.1202, 0.408, 0.1541], ["O", "8f", 0.1358, 0.2482, 0.6754], ["O", "8f", 0.1491, 0.0213, 0.0099]], "relaxed_in": "r²SCAN+D4", "starting_structure": "a measured one from the Crystallography Open Database", "before_relaxation": {"space_group": "C2/c", "cell": {"a": 9.845, "b": 9.029, "c": 5.245, "beta": 104.78}, "sites": [["Ca", "4e", 0, 0.1997, 0.25], ["Fe", "4e", 0, 0.5925, 0.25], ["Si", "8f", 0.2122, 0.0924, 0.7675], ["O", "8f", 0.1196, 0.4099, 0.1523], ["O", "8f", 0.1372, 0.2464, 0.6768], ["O", "8f", 0.1499, 0.0197, 0.0074]]}}, "measured": ["Measured at 298 K: a = 9.845 Å, b = 9.029 Å, c = 5.245 Å and β = 104.78° (Redhammer, American Mineralogist, 2006; COD 9010072). The relaxed volume is 1.3% smaller. In the measured cell, the relaxed fractional coordinates put every atom within 0.03 Å of its measured place."], "notes_on_the_results": {"notes": ["Relaxed CaFeSi₂O₆: space group C2/c, 20 atoms in the primitive cell, 11.13 Å³ per atom, 3.70 g/cm³", "Neighbours: Ca has 8 O (4 at 2.33, 2 at 2.63 and 2 at 2.68 Å). Fe has 6 O (2 at 2.08, 2 at 2.14 and 2 at 2.15 Å) [FeO₆ octahedron, angles 81 to 94°]. Si has 4 O at 1.59 to 1.68 Å [SiO₄ tetrahedron, angles 104 to 117°]. O1 has 1 Si at 1.60 Å, 2 Fe at 2.14 and 2.15 Å and 1 Ca at 2.33 Å. O2 has 1 Si at 1.59 Å, 1 Fe at 2.08 Å (Si–O–Fe 146°) and 1 Ca at 2.33 Å. O3 has 2 Si at 1.67 and 1.68 Å (136° apart) and 2 Ca at 2.63 and 2.68 Å. The shortest Fe–Fe distance is 3.06 Å, Si–Si 3.10 Å, Ca–Si 3.12 Å, Ca–Fe 3.23 Å and Fe–Si 3.29 Å.", "Formation energy: −2.839 eV per atom, from fcc Ca (space group Fm-3m), ferromagnetic bcc Fe (space group Im-3m), Si (space group Fd-3m) and O₂ molecules.", "Magnetism: antiferromagnetic, with no net moment. Spins are opposed in half of the Fe–Fe pairs at 3.06 Å. The spins form (1 1 −1) layers 1.4 to 3.0 Å apart, two up and two down. The moments within atomic spheres, whose radii are about 0.4 of each atom's shortest bond and so grow with it, are Fe ±3.43; O1 ±0.06 and 0.00; O2 ±0.04 μB.", "This is the lowest state found from 11 collinear starts. On the structure relaxed from parallel spins, rougher runs with fewer k-points give the states these energies in meV per Fe, by the share of Fe–Fe pairs that are opposed: this order (half at 2.97 Å and all at 5.82 Å), −50; half at 2.97 Å and half at 5.82 Å, −49; half at 2.97 Å and none at 5.82 Å, −48; none at 2.97 Å and all at 5.82 Å, −1.0; parallel, 0; all at 2.97 Å and all at 5.82 Å, +23. With each relaxed and with the full k-points, this state lies 80 meV per Fe below parallel spins. The list leaves out further states, from −0.6 up.", "This order strains the crystal by up to 0.3% and shifts atoms by up to 0.03 Å, which is averaged out in the structure above.", "Band gap (r²SCAN+D4): 1.10 eV, direct. That is in the zone of the magnetic cell, which is twice as large as the crystal's primitive cell and folds its bands."]}, "run_times": {"this_calculation": ["r²SCAN+D4 single point, 4 runs (20 atoms): from 7 s (60 k-points, light settings) to 42 s (45 k-points, spin-polarised) on 4 vCPUs, summing to 1.8 min.", "r²SCAN+D4 single point, 13 runs (spin-polarised): from 10 s (40 atoms, 32 k-points, light settings) to 50 s (40 atoms, 96 k-points) on 16 vCPUs, summing to 5.1 min.", "r²SCAN+D4 relaxation, 2 runs (spin-polarised): 75 s (20 atoms, 90 k-points, 9 steps) and 3.8 min (40 atoms, 24 k-points, 11 steps) on 16 vCPUs (AMD EPYC).", "r²SCAN+D4 single point with band energies, 2 runs (40 atoms, 96 k-points, spin-polarised): 69 s (bands at 46 k-points) and 2.2 min (bands at 107 k-points) on 16 vCPUs (AMD EPYC).", "Together these used 3.7 vCPU-hours."]}}